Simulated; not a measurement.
{"series": "Loss of NH2 from M(NH2)2(NMe2)2 as a radical, in the gas", "what_changes": "the central atom, M", "about": "These values are gathered from the members' own records, and the series may have further members that aren't given here. A pair of members is compared in the methods that have both. The methods disagree on it if two put it in opposite orders, each by more than any stated margin, and it's otherwise too close to tell if one is within that margin. Signs are counted likewise. A percentage is null where the mean size is within the margin. Agreement between methods doesn't show that they're right.", "quantities": [{"quantity": "the reaction's enthalpy at 298 K, in kJ/mol", "methods_and_checks": [{"for": ["Ti(NH2)2(NMe2)2", "Zr(NH2)2(NMe2)2", "Hf(NH2)2(NMe2)2"], "about": "Single points, in Gaussian bases, on PBE0-D3(BJ) structures, with shared vibrational and spin–orbit terms. CCSD(T) is in a triple-zeta basis, with MP2's correction to quadruple zeta. A member may never have been made. The check that follows covers only the members that are marked as within it. On 30 measured transition metals' bond enthalpies (nearly all to F, Cl or methyl, and none of them to Zr or Hf), ωB97M-V is off by a mean of 18 kJ/mol (4.8%), and passes the marks that were set beforehand."}, {"for": ["Si(NH2)2(NMe2)2", "Ge(NH2)2(NMe2)2", "Sn(NH2)2(NMe2)2"], "about": "Single points, in Gaussian bases, on PBE0-D3(BJ) structures, with shared vibrational and spin–orbit terms. CCSD(T) is in a triple-zeta basis, with MP2's correction to quadruple zeta. A member may never have been made. The check that follows covers only the members that are marked as within it. On 36 measured main-group bond enthalpies (nearly all to H, halogens or alkyls, and none of them to Ga or In), ωB97M-V is off by a mean of 10 kJ/mol (3.1%), and passes the marks that were set beforehand."}], "members": [{"member": "Ti(NH2)2(NMe2)2", "ωB97M-V": 358.6, "PBE0-D3(BJ)": 356.3, "r²SCAN-D4": 367.8, "ωB97M(2)": 376.4, "CCSD(T)": 379.4}, {"member": "Zr(NH2)2(NMe2)2", "ωB97M-V": 417.8, "PBE0-D3(BJ)": 398.6, "r²SCAN-D4": 390.9, "ωB97M(2)": 415.4, "CCSD(T)": 410.1}, {"member": "Hf(NH2)2(NMe2)2", "ωB97M-V": 446.5, "PBE0-D3(BJ)": 425.3, "r²SCAN-D4": 418.8, "ωB97M(2)": 444.5, "CCSD(T)": 439.2}, {"member": "Si(NH2)2(NMe2)2", "ωB97M-V": 475.7, "PBE0-D3(BJ)": 446.9, "r²SCAN-D4": 435.3, "ωB97M(2)": 473.6, "CCSD(T)": 466.8}, {"member": "Ge(NH2)2(NMe2)2", "ωB97M-V": 361.8, "PBE0-D3(BJ)": 345.0, "r²SCAN-D4": 325.1, "ωB97M(2)": 369.4, "CCSD(T)": 367.1}, {"member": "Sn(NH2)2(NMe2)2", "ωB97M-V": 299.9, "PBE0-D3(BJ)": 277.0, "r²SCAN-D4": 252.1, "ωB97M(2)": 304.1, "CCSD(T)": 299.0}], "agreement": {"margin": 4.0, "all methods": {"on_each_member's_sign": {"agree": 6, "disagree": 0}, "on_each_pair's_order": {"agree": 14, "disagree": 0, "too_close_to_tell": 1}}, "PBE0-D3(BJ) against ωB97M-V": {"on_each_member's_sign": {"agree": 6, "disagree": 0}, "on_each_pair's_order": {"agree": 14, "disagree": 0, "too_close_to_tell": 1}, "mean_difference": -18.5, "mean_absolute_difference_as_percent_of_the_mean_size": 4.7, "mean_absolute_difference_in_changes_between_members_as_percent_of_their_mean_size": 12.7}, "r²SCAN-D4 against ωB97M-V": {"on_each_member's_sign": {"agree": 6, "disagree": 0}, "on_each_pair's_order": {"agree": 14, "disagree": 0, "too_close_to_tell": 1}, "mean_difference": -28.4, "mean_absolute_difference_as_percent_of_the_mean_size": 8.0, "mean_absolute_difference_in_changes_between_members_as_percent_of_their_mean_size": 27.9}, "ωB97M(2) against ωB97M-V": {"on_each_member's_sign": {"agree": 6, "disagree": 0}, "on_each_pair's_order": {"agree": 14, "disagree": 0, "too_close_to_tell": 1}, "mean_difference": 3.85, "mean_absolute_difference_as_percent_of_the_mean_size": 1.5, "mean_absolute_difference_in_changes_between_members_as_percent_of_their_mean_size": 11.4}, "CCSD(T) against ωB97M-V": {"on_each_member's_sign": {"agree": 6, "disagree": 0}, "on_each_pair's_order": {"agree": 14, "disagree": 0, "too_close_to_tell": 1}, "mean_difference": 0.217, "mean_absolute_difference_as_percent_of_the_mean_size": 2.2, "mean_absolute_difference_in_changes_between_members_as_percent_of_their_mean_size": 16.2}}}, {"quantity": "the length of the bond that breaks, in Å", "methods_and_checks": ["Relaxed in PBE0-D3(BJ), in the DFT code. On 33 measured gas-phase bond lengths, PBE0-D3(BJ) is off by a mean of 0.009 Å (0.5%), and passes the marks that were set beforehand."], "members": [{"member": "Ti(NH2)2(NMe2)2", "PBE0-D3(BJ)": 1.913}, {"member": "Zr(NH2)2(NMe2)2", "PBE0-D3(BJ)": 2.062}, {"member": "Hf(NH2)2(NMe2)2", "PBE0-D3(BJ)": 2.044}, {"member": "Si(NH2)2(NMe2)2", "PBE0-D3(BJ)": 1.723}, {"member": "Ge(NH2)2(NMe2)2", "PBE0-D3(BJ)": 1.831}, {"member": "Sn(NH2)2(NMe2)2", "PBE0-D3(BJ)": 2.028}]}]}